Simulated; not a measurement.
{"formula": "Cu3Sn", "space_group": "Pm-3m", "property": "optical response and colour of a metal", "method": {"name": "r²SCAN", "program": "dft", "known_error": "In our tests on 21 metals, its reflectance near 633 nm missed the measured one by 4 percentage points in the median, but by 19 to 28 in copper, TiN and AuAl₂, and in an earlier test by 38 in VN."}, "notes": ["The spectrum is that of independent particles, without local fields or spin–orbit coupling. The free electrons' damping isn't calculated, but taken as 0.1 eV. The transitions between bands are smeared by 0.1 eV, and their lifetimes, which would smooth peaks and dips, are left out.", "A reflectance is a flat surface's at normal incidence, and the colour is that of its mirror reflection in daylight. They and ε are means over polarisations. The film is free-standing and has that mean ε, and the sunlight is AM1.5G. The sphere is far smaller than the wavelength, and a value for a range is a mean over photon energy. The dip is the lowest clear local minimum from 390 to 750 nm, and its place is only rough.", "r²SCAN puts the filled d bands of Cu too high, so any transitions from them begin too low, in a true metal by some tenths of an eV.", "The lowest plasmon is taken as the first energy at which ε₁ rises through zero with an ε₂ under 2, or under 5 if that zero is sharp. The strongest peak of energy loss can lie far higher. Over 8 eV ε₁ often grazes zero, so the plasmon can be many eV wide, and another zero could have counted. Its energy hasn't been tested against measurement.", "The remaining notes are on the crystal's structure and ground state.", "r²SCAN puts grey tin, the reference for Sn, about 0.1 eV per atom too far below white tin, the metal (against the real difference in Mehl et al., arXiv:2010.07168). So a metal's formation energy can be about 0.1 eV too high for each Sn atom, as our fit to measured intermetallics also finds, with a wide scatter. That changes its energy above the hull only where elemental Sn is a competing phase."], "caution": "The crystal's structure or ground state is in some doubt; see the notes after the results.", "values": {"unscreened_plasma_energy_of_free_electrons_eV": 8.34, "lowest_plasmon_eV": 15.53, "interband_onset_eV": null, "reflectance_percent": {"450 nm": 54, "550 nm": 77, "633 nm": 83, "650 nm": 83}, "permittivity_at_633_nm": {"ε1": -19, "ε2": 9.9}, "dip_in_reflectance": {"wavelength_nm": 410, "reflectance_percent": 45}, "interband_ε2": {"0.5 eV": 14, "0.75 eV": 17, "1 eV": 32, "1.25 eV": 31, "1.5 eV": 23, "2 eV": 8.5, "3 eV": 8.1, "5 eV": 7.4}, "plasmonic_quality_−ε1/ε2_at_633_nm": 2.0, "colour_CIELAB": {"L*": 90, "a*": -2, "b*": 18, "C*": 18}, "sunlight_absorbed_by_an_opaque_piece_percent": 23, "daylight_through_a_10_nm_film_percent": 36, "absorption_of_a_small_sphere_in_water_um2_per_um3": {"400 to 700 nm": 24, "700 to 1350 nm": 2.3}, "mean_interband_ε2_from_800_to_2500_nm": 25}, "structure": {"cell": {"a": 3.829}, "sites": [["Cu", "3c", 0, 0.5, 0.5], ["Sn", "1a", 0, 0, 0]], "relaxed_in": "r²SCAN", "starting_structure": "a calculated one from the Alexandria database"}, "ground_state": {"method": "r²SCAN", "program": "dft", "energy_above_hull_meV_per_atom": 74, "magnetic_order": "none"}, "notes_on_the_results": {"notes": ["With the transitions between bands, the lowest plasmon lies at 15.53 eV, where the mean ε₁ rises through zero and ε₂, with the free electrons' part, is 0.74.", "Up to 8 eV, the mean ε₂ of the transitions between bands has local peaks of 35 at 1.1 eV and 9.5 at 3.2 eV. It is already over 1 at 0.3 eV, the lowest energy that is looked at, so no onset is given. A clear window, in which it stays under 1 just above the plasmon, is looked for only where the plasmon lies under 5 eV.", "Between 0.5 and 5 eV, a small sphere of it in water absorbs with its most prominent peak at 2.80 eV, where its cross-section for each volume is 43 μm² per μm³ and ε is −3.8 + 7.0i. By 5 eV that cross-section has risen further, to 69. The sphere's plasmon needs ε₁ near −3.5 and a small ε₂.", "The remaining notes are on the crystal's structure and ground state.", "Another structure of this formula, one from the Materials Project in space group P6_3/mmc, lies 47 meV per atom below the crystal."]}, "run_times": {"this_property": ["r²SCAN single point with independent-particle optics (4 atoms, 11×11×11 k-mesh, 56 bands, k·p interpolation between the k-points): 24 s on 4 vCPUs (AMD EPYC)."]}}